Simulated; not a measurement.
{"formula": "Sr2Cu2Ga3", "space_group": "C2/m", "property": "orbital make-up of the electronic states", "method": {"name": "r²SCAN, with Löwdin's projections of the states", "program": "our DFT code", "known_error": "In our tests on 61 crystals, our DFT code and VASP agreed within 0.05 eV on a centre and 1 point on a share nine times in ten, but another choice of orbitals often changes a share by 10 to 60% of itself, and typically moves a centre by 0.1 eV, or by 0.3 for an early metal's d and 0.7 for a metal's p."}, "notes": ["Our DFT code projects the states on free atoms' orbitals, made orthogonal by Löwdin's method, and our own script averages over energy, so counts and shares are approximate.", "A shell's centre is the mean energy of the middle 80% of its filled states, over all its element's atoms, and its marks are the means around their 10% and 90% points. Its count includes its share of the bonds, so a formally empty shell has one too.", "Energies are from the Fermi level, and states are counted down to −12 eV, or −17 for Ga 4s and Ga 4p. A shell may have gaps between its marks, so its centre is a mean and needn't be a level. Weight in a distant band can pull a mark far out, and the centre too.", "Densities of states are of both spins, and are converged to about 5%, except beside narrow peaks and in dips. Those at the Fermi level are averaged over about 0.1 eV, so beside a steep edge they take in its tail.", "The rest of the states lies in shells that aren't named, such as most elements' outer s, or in no orbital, as between the atoms. Most metals' empty p shells aren't projected on, so their neighbours' counts and shares take in part of that weight.", "The empty d shell of Sr is projected on for the shares, and not for the counts.", "The d shell of Sr is wide enough to take in part of the neighbours' states, so its weight at the Fermi level can be too high."], "structure": {"cell": {"a": 11.642, "b": 4.204, "c": 6.768, "beta": 100.74}, "sites": [["Sr", "4i", 0.323, 0, 0.2752], ["Cu", "4i", 0.4254, 0, 0.8252], ["Ga", "2a", 0, 0, 0], ["Ga", "4i", 0.0675, 0, 0.3732]], "relaxed_in": "r²SCAN", "starting_structure": "a calculated one from the Alexandria database"}, "values": {"filled_shells": {"Cu 3d": {"electrons_per_atom": 9.8, "centre_eV": -3.19, "lower_mark_eV": -3.9, "upper_mark_eV": -2.5}, "Ga 4s": {"electrons_per_atom": 1.3, "centre_eV": -6.52, "lower_mark_eV": -9.1, "upper_mark_eV": -2.0}, "Ga 4p": {"electrons_per_atom": 2.8, "centre_eV": -2.55, "lower_mark_eV": -6.5, "upper_mark_eV": -0.5}}, "states_at_the_fermi_level_per_eV_per_atom": 0.36, "mean_states_per_eV_per_atom_in_ranges_from_the_fermi_level": {"−1.5 to 0 eV": 0.46, "−0.3 to 0 eV": 0.34, "0 to 0.3 eV": 0.43, "0 to 1.5 eV": 0.48}, "shares_at_the_fermi_level_percent": {"Ga 4p": 44, "Sr 4d": 34, "Cu 3d": 6, "Ga 4s": 4, "the rest": 12}, "states_at_the_fermi_level_per_eV_per_atom_of_its_element": {"Sr 4d": 0.43, "Cu 3d": 0.081, "Ga 4s": 0.035, "Ga 4p": 0.37}}, "ground_state": {"method": "r²SCAN", "program": "our DFT code", "energy_above_hull_meV_per_atom": 87, "magnetic_order": "none"}, "notes_on_the_results": {"notes": ["Within 1.5 eV of the Fermi level the density of states, per eV and atom and averaged over about 0.1 eV, is highest (0.58) at −0.90 eV. Within 1.5 eV of the Fermi level it is lowest (0.32) at −0.10 eV."]}, "run_times": {"this_property": ["Our DFT code, r²SCAN single point with density of states, 2 runs (7 atoms, 486 k-points, 2,890-point k-mesh for the density of states): 70 to 84 s each on 16 vCPUs (Intel Xeon).", "Of these, the runs added for the analysis of the shells (methods run: r²SCAN) used 22 vCPU-minutes.", "Of these, the runs added for the analysis of the Fermi level (methods run: r²SCAN) used 19 vCPU-minutes.", "A calculation may also rest on runs that weren't added for it."]}}